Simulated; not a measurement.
{"title": "On bare anatase TiO₂(101), one Ti atom takes 4 OCH₃", "sort": "removal by an acid", "process": "A model of a step in thermal atomic layer etching. Materials and reagents are varied systematically, so this pair needn't be a known or workable etch.", "surface": "bare anatase TiO₂(101). The reacting atom is one of the top Ti atoms, chosen for its low coordination. It starts with 5 O as neighbours.", "notation": "Each energy is that of its equation's right side less the left, so it's negative where energy is released. What isn't in square brackets is a gas.", "series": [{"series": "On oxides, a metal atom takes 4 OCH₃", "what_changes": "the surface", "here": "bare anatase TiO₂(101)"}, {"series": "On bare anatase TiO₂(101), one Ti atom takes 4 of an anionic ligand", "what_changes": "the ligand", "here": "OCH₃"}, {"series": "On bare anatase TiO₂(101), one Ti atom takes one OCH₃ after another", "what_changes": "their number", "here": 4}, {"series": "On oxides, a metal atom takes as many OCH₃ as its valence", "what_changes": "the surface", "here": "bare anatase TiO₂(101)"}], "method": {"slab": "The slab was cut from the bulk crystal, with 4 corrugated layers, of which the lowest is held. Its back is bare and relaxed. For this record DFT relaxed all but the 48 held atoms of the slab's 192 (Ti₆₄O₁₂₈), in a periodic cell of 12.73 by 12.73 Å at 107° (1.55 nm²) that is 32.5 Å high.", "dft": "Plane-wave PAW DFT in our DFT code, with a cutoff of 570 eV (around which the plane waves fade out), the Γ point alone, Gaussian smearing of 0.02 eV and a dipole correction. Each gas is one molecule in a box, at the same cutoff. Structures were converged on r²SCAN+rVV10's own forces, to 0.03 eV/Å unless a doubt says otherwise, by our optimiser, in which a learned potential only chooses the next point. Each energy is then a single point with a search for lower electronic states, magnetic ones included. The values in HSE06-D3(BJ), rev-vdW-DF2, RPBE and ωB97M-V are such single points on r²SCAN+rVV10's structures, and not those methods' own minima or saddles. RPBE has no dispersion term, so can put a state that dispersion binds, as it does a large adsorbed molecule, far too high. The values on a finer k-mesh are single points on the same structures.", "search": "Each changed surface was searched with the potential PET-MAD-S 1.6, learned from r²SCAN without spin, with D3(BJ) added, in 432 to 528 relaxations from random starts, short hot dynamics, ligands placed anew, hops of anions and hops of protons. Only forms in which every ligand is whole and bonded to the reacting atom, and no other metal atom has moved by over 1.6 Å, were counted. Those counts include a deeper search, from new starts and with more moves of anions, for the surface with 3 OCH₃ on its Ti atom and 3 H on its O atoms, the surface with 4 OCH₃ on its Ti atom and 4 H on its O atoms and the surface without its Ti atom and with 4 H in its place. The vacancy was also searched without the limit on moves, which gained 0.1 eV at most. Molecules' shapes and spins were searched with the learned potential OrbMol-v2. DFT relaxed the lowest one or few of each, and its own lowest is given. A lower form may exist.", "crystal": "The bulk crystal is TiO₂ in the space group I4_1/amd, relaxed in r²SCAN+rVV10, with a 6×6×7 mesh of k-points."}, "known_errors": ["This sort missed our check against whether acetylacetone etches oxide powders continuously, a little or not at all, which tests only an order. Over 9 cases, the energy of an atom's whole removal from one flat face in r²SCAN+rVV10 put 7 of 20 like pairs (35%) in the measured order, where the mark was 75% and chance gives 50%. So these energies alone don't tell which oxides an acid etches. No other acid was tested. Split afterwards, 4 of 6 pairs of one valence were right, but only 3 of the other 14. The likely reason is that these energies lack the entropy of the gas that is used up, and so favour a metal that takes more ligands.", "A search with twice the effort and another seed led DFT to a form of one of the changed surfaces over 0.1 eV lower in 11 of 46 repeated cases (by up to 1.33 eV). Those repeats were made without any deeper search. On halides, slabs with 1.5 to 2.1 times the atoms changed 12 cases' energies by 0.076 eV on average (2.1% of their mean size), and by at most 0.22. VASP, on the same structures and where it found the same total moments, changed 26 cases' energies by 0.035 eV on average (1.3% of their mean size), and by at most 0.18. A finer k-mesh changed 24 cases' energies by 0.007 eV on average (0.2% of their mean size), and by at most 0.08.", "With two or more ligands on the atom, one search alone can miss a far lower form. ", "Molecules and crystals passed our check of the changes between like cases, against measured or tabulated enthalpies, which include the vibrations that these energies lack. r²SCAN+rVV10's mean errors, with their shares of the enthalpies' mean size, were 0.17 eV (5%) for 19 sublimations of halides, 0.10 eV (9%) for 13 gaseous dimers and adducts, 0.31 eV (33%) for 9 gas reactions that each exchange two to four F for Cl (half of it from InF₃ alone) and 0.33 eV (35%) for 4 reactions that form gaseous acetylacetonates. In the first two groups its values mostly lie above the enthalpies. On r²SCAN+rVV10's structures the four shares were 4, 8, 50 and 52% in HSE06-D3(BJ); 11, 10, 39 and 46% in rev-vdW-DF2; 43, 42, 41 and 53% in RPBE; 4, 5, 35 and 24% in ωB97M-V.", "Energies are electronic ones, extrapolated to no smearing, with no zero-point, thermal or entropy terms and no spin–orbit coupling. They hold for this slab and coverage, and the slab's size wasn't varied for this case.", "These are differences between minima. No barrier was calculated, nor any decomposition of the ligands, and each gas is the one written molecule, though some would condense or form larger ones."], "values": [{"quantity": "energy to take up the last ligand from its acid", "definition": "[the surface with 3 OCH₃ on its Ti atom and 3 H on its O atoms] + CH₃OH → [the surface with 4 OCH₃ on its Ti atom and 4 H on its O atoms]", "eV": {"r²SCAN+rVV10": -0.65, "HSE06-D3(BJ)": -0.53, "rev-vdW-DF2": -0.45, "RPBE": 0.44, "ωB97M-V": -0.59, "r²SCAN+rVV10 on a finer k-mesh": -0.65}, "agreement": "The 4 methods with dispersion agree on the sign, and span 0.20 eV, or 31% of r²SCAN+rVV10's value. RPBE, without dispersion, has the opposite sign to r²SCAN+rVV10."}, {"quantity": "energy for the atom to leave with its ligands", "definition": "[the surface with 4 OCH₃ on its Ti atom and 4 H on its O atoms] → [the surface without its Ti atom and with 4 H in its place] + Ti(OCH₃)₄", "eV": {"r²SCAN+rVV10": 2.76, "HSE06-D3(BJ)": 2.77, "rev-vdW-DF2": 2.18, "RPBE": 0.09, "ωB97M-V": 2.81, "r²SCAN+rVV10 on a finer k-mesh": 2.76}, "agreement": "The 4 methods with dispersion agree on the sign, and span 0.63 eV, or 23% of r²SCAN+rVV10's value. RPBE, without dispersion, has the same sign as r²SCAN+rVV10."}, {"quantity": "energy of the whole removal from this site", "definition": "[the starting surface] + 4 CH₃OH → [the surface without its Ti atom and with 4 H in its place] + Ti(OCH₃)₄", "eV": {"r²SCAN+rVV10": -0.65, "HSE06-D3(BJ)": -0.25, "rev-vdW-DF2": -0.69, "RPBE": -0.32, "ωB97M-V": -0.53, "r²SCAN+rVV10 on a finer k-mesh": -0.66}, "agreement": "The 4 methods with dispersion agree on the sign, and span 0.44 eV, or 68% of r²SCAN+rVV10's value. RPBE, without dispersion, has the same sign as r²SCAN+rVV10."}, {"quantity": "energy of the whole removal from the bulk crystal", "definition": "[one Ti atom's share of the bulk crystal] + 4 CH₃OH → Ti(OCH₃)₄ + 2 H₂O", "eV": {"r²SCAN+rVV10": 0.91, "HSE06-D3(BJ)": 1.11, "rev-vdW-DF2": 0.61, "RPBE": 0.05, "ωB97M-V": 0.98}, "agreement": "The 4 methods with dispersion agree on the sign, and span 0.50 eV, or 55% of r²SCAN+rVV10's value. RPBE, without dispersion, has the same sign as r²SCAN+rVV10."}], "notes": ["In the search for the surface with 3 OCH₃ on its Ti atom and 3 H on its O atoms, the learned potential met a form 0.58 eV below its own lowest, in which a ligand was no longer bonded to the reacting atom, and which DFT didn't calculate. That form was passed over, so the state may be metastable.", "With 3 OCH₃, the Ti atom has moved 4.0 Å from its site, and is already partly removed.", "In the search for the surface with 4 OCH₃ on its Ti atom and 4 H on its O atoms, the learned potential met a form 0.40 eV below its own lowest, in which a ligand was no longer bonded to the reacting atom, and which DFT didn't calculate. That form was passed over, so the state may be metastable.", "With 4 OCH₃, 1 proton lies under the surface, and no way there was calculated. So that state's energy isn't that of binding on top.", "With 4 OCH₃, the Ti atom has moved 4.7 Å from its site, and is already partly removed.", "Around the vacancy, 1 proton lies under the surface, and no way there was calculated. So that state's energy isn't that of binding on top."], "states": {"about": "All of these are r²SCAN+rVV10's, unless a key names another method. An atom's number is its place in the cell, and a bonded neighbour is any atom within about 1.3 times the sum of the covalent radii. A slab's gap and edges are those of the whole thin slab at its k-points, surface states and underside included, so they aren't the material's own. Where a molecule has no bound empty level, its LUMO is a state of its box. The dipole is the whole cell's, and is positive where its positive end is on top. Numbers differ from state to state. Positions are those of the reacting atom, its ligands and their bonded neighbours, or of the atoms around a vacancy, with the vacuum along +z.", "each": [{"state": "the starting surface", "formula": "Ti₆₄O₁₂₈", "bonded_neighbours_Å": {"Ti181": "O149 1.77, O189 1.82, O173 1.97, O175 1.97, O164 2.03"}, "bonds_that_tie_it_to_the_surface_Å": {"Ti181": [1.77, 1.82, 1.97, 1.97, 2.03]}, "bader_charges_e": {"Ti181": 2.29}, "gap_eV": {"r²SCAN+rVV10": 2.84, "HSE06-D3(BJ)": 3.98}, "band_edges_from_the_vacuum_eV": {"r²SCAN+rVV10": {"highest_filled": -7.83, "lowest_empty": -4.99}, "HSE06-D3(BJ)": {"highest_filled": -8.55, "lowest_empty": -4.58}}, "dipole_e_Å": 0.01, "positions_Å": "O149 4.03 8.75 16.42; O164 6.37 7.03 17.39; O173 4.08 6.37 18.14; O175 6.32 9.41 18.14; Ti181 4.79 8.19 17.92; O189 3.51 9.14 18.80"}, {"state": "the surface with 3 OCH₃ on its Ti atom and 3 H on its O atoms", "formula": "Ti₆₄C₃H₁₂O₁₃₁", "other_starts_relaxed_by_dft_lie_higher_by_eV": [0.44, 0.52, 0.75, 0.76, 0.86, 0.93], "bonded_neighbours_Å": {"Ti181": "O189 1.77, O200 1.78, O195 1.93, O205 1.93, O176 2.16", "H193": "O173 0.97", "H194": "O164 0.98", "H210": "O175 0.97"}, "bonds_that_tie_it_to_the_surface_Å": {"Ti181": [1.77, 2.16]}, "ligands'_bonds_to_metal_atoms_Å": ["OCH₃: O195–Ti181 1.93, O195–Ti184 2.09", "OCH₃: O200–Ti181 1.78", "OCH₃: O205–Ti181 1.93, O205–Ti182 2.09"], "rise_from_its_starting_place_Å": 2.15, "bader_charges_e": {"Ti181": 2.28, "O195": -1.2, "O200": -1.15, "O205": -1.2, "sum over the ligands": -1.7}, "gap_eV": {"r²SCAN+rVV10": 2.85, "HSE06-D3(BJ)": 3.99}, "dipole_e_Å": 0.89}, {"state": "the surface with 4 OCH₃ on its Ti atom and 4 H on its O atoms", "formula": "Ti₆₄C₄H₁₆O₁₃₂", "other_starts_relaxed_by_dft_lie_higher_by_eV": [0.14, 0.28, 0.38, 0.49, 0.67], "bonded_neighbours_Å": {"Ti181": "O200 1.78, O211 1.80, O195 1.98, O205 1.99, O176 2.19, O189 2.20", "H193": "O173 0.98", "H194": "O164 0.97", "H210": "O175 0.97", "H216": "O189 0.97"}, "bonds_that_tie_it_to_the_surface_Å": {"Ti181": [2.19, 2.2]}, "ligands'_bonds_to_metal_atoms_Å": ["OCH₃: O195–Ti181 1.98, O195–Ti184 2.01", "OCH₃: O200–Ti181 1.78", "OCH₃: O205–Ti181 1.99, O205–Ti182 2.01", "OCH₃: O211–Ti181 1.80"], "rise_from_its_starting_place_Å": 2.48, "bader_charges_e": {"Ti181": 2.31, "O195": -1.19, "O200": -1.12, "O205": -1.19, "O211": -1.11, "sum over the ligands": -2.15}, "gap_eV": {"r²SCAN+rVV10": 2.39, "HSE06-D3(BJ)": 3.52}, "band_edges_from_the_vacuum_eV": {"r²SCAN+rVV10": {"highest_filled": -6.65, "lowest_empty": -4.26}, "HSE06-D3(BJ)": {"highest_filled": -7.42, "lowest_empty": -3.9}}, "dipole_e_Å": 0.62, "positions_Å": "O164 6.38 7.06 17.15; O173 3.98 6.37 18.01; O175 6.43 9.54 18.29; O176 1.03 10.98 18.33; Ti181 1.59 10.56 20.40; Ti182 -0.44 9.67 18.15; Ti184 1.83 12.77 18.16; O189 2.99 9.44 19.13; H193 3.92 7.27 17.60; H194 5.90 7.43 16.39; O195 2.58 12.21 19.94; C196 3.00 13.12 20.95; H197 3.97 13.54 20.66; H198 2.26 13.93 21.05; H199 3.10 12.60 21.90; O200 0.36 11.44 21.33; C201 -0.78 12.22 21.54; H202 -0.92 12.37 22.61; H203 -0.67 13.19 21.05; H204 -1.66 11.72 21.12; O205 0.29 9.12 19.94; C206 -0.48 8.48 20.95; H207 -0.56 7.42 20.70; H208 0.01 8.59 21.92; H209 -1.48 8.92 20.99; H210 5.49 9.32 18.38; O211 2.57 9.90 21.76; C212 3.83 9.30 21.94; H213 3.79 8.24 21.70; H214 4.58 9.78 21.30; H215 4.13 9.40 22.99; H216 2.95 8.50 19.37"}, {"state": "CH₃OH", "formula": "CH₄O", "bonded_neighbours_Å": {"H1": "O2 0.96"}, "bader_charges_e": {"H1": 0.56, "O2": -1.11}}, {"state": "the surface without its Ti atom and with 4 H in its place", "formula": "Ti₆₃H₄O₁₂₈", "other_starts_relaxed_by_dft_lie_higher_by_eV": [0.05, 0.14], "bonded_neighbours_Å": {"H192": "O175 0.98", "H193": "O188 0.96", "H194": "O149 0.97", "H195": "O173 0.98", "O188": "H193 0.96, Ti157 1.92", "O149": "H194 0.97, Ti133 1.99, Ti157 1.99", "O164": "Ti156 1.84, Ti154 1.84", "O175": "H192 0.98, Ti182 1.96, Ti156 2.02", "O173": "H195 0.98, Ti179 1.96, Ti154 2.02"}, "gap_eV": {"r²SCAN+rVV10": 2.83, "HSE06-D3(BJ)": 3.96}, "dipole_e_Å": 0.21, "positions_Å": "O149 4.02 8.76 16.40; O164 6.36 7.03 17.34; O173 4.00 6.24 18.33; O175 6.42 9.52 18.33; O188 3.60 9.07 18.82; H192 5.49 9.35 18.58; H193 3.29 9.30 19.71; H194 4.75 8.22 16.74; H195 3.89 7.18 18.58"}, {"state": "Ti(OCH₃)₄", "formula": "TiC₄H₁₂O₄", "bonded_neighbours_Å": {"Ti1": "O2 1.80, O7 1.80, O12 1.80, O17 1.80"}, "bader_charges_e": {"Ti1": 2.26, "O2": -1.17, "O7": -1.17, "O12": -1.17, "O17": -1.17}, "homo_lumo_gap_eV": {"r²SCAN+rVV10": 4.89, "HSE06-D3(BJ)": 6.18}, "positions_Å": "Ti1 9.00 8.98 8.50; O2 7.82 8.08 9.52; C3 7.38 6.79 9.82; H4 7.59 6.55 10.87; H5 6.31 6.71 9.65; H6 7.89 6.04 9.19; O7 10.15 9.93 9.52; C8 10.57 11.23 9.78; H9 10.09 11.95 9.11; H10 10.33 11.51 10.81; H11 11.66 11.31 9.65; O12 9.94 7.79 7.51; C13 11.25 7.35 7.29; H14 11.31 6.27 7.46; H15 11.54 7.56 6.25; H16 11.96 7.85 7.96; O17 8.09 10.12 7.43; C18 6.79 10.54 7.14; H19 6.72 11.63 7.25; H20 6.52 10.28 6.12; H21 6.06 10.08 7.82"}, {"state": "H₂O", "formula": "H₂O", "bonded_neighbours_Å": {"H1": "O2 0.96"}, "bader_charges_e": {"H1": 0.57, "O2": -1.14}}]}, "run_times": ["r²SCAN+rVV10 relaxation in our DFT code, with the learned potential PET-MAD choosing the steps, 20 runs (192 to 216 atoms): 89 to 624 s each on 16 vCPUs (AMD EPYC, Intel Xeon).", "r²SCAN+rVV10 single point in our DFT code, with a search for lower electronic states, 21 runs (192 to 216 atoms): 175 to 1,055 s each on 16 vCPUs (AMD EPYC, Intel Xeon).", "search for low forms with the learned potential PET-MAD and D3(BJ), 11 runs (195 to 216 atoms): 2,550 to 7,698 s each on 16 vCPUs (AMD EPYC).", "search for low forms with the learned potential PET-MAD and D3(BJ) (192 atoms): 4,160 s on 32 vCPUs (AMD EPYC).", "rev-vdW-DF2 single point in our DFT code, with a search for lower electronic states, 5 runs (192 to 216 atoms): 117 to 201 s each on 16 vCPUs (AMD EPYC, Intel Xeon).", "RPBE single point in our DFT code, with a search for lower electronic states, 5 runs (192 to 216 atoms): 111 to 183 s each on 16 vCPUs (AMD EPYC, Intel Xeon).", "HSE06-D3(BJ) single point in our DFT code, with a search for lower electronic states, 3 runs (192 to 195 atoms): 24 to 30 s each on one H200.", "ωB97M-V single point in our DFT code, with a search for lower electronic states, 3 runs (192 to 195 atoms): 55 to 65 s each on one H200.", "a run of our DFT code that needed more memory, 6 runs (192 to 216 atoms): 537 to 1,628 s each on 16 vCPUs (AMD EPYC, AMD EPYC 9R45, Intel Xeon).", "r²SCAN+rVV10 single point in our DFT code, with a search for lower electronic states, 4 runs (192 to 216 atoms): 437 to 3,140 s each on 32 vCPUs (AMD EPYC, Intel Xeon).", "HSE06-D3(BJ) single point in our DFT code, with a search for lower electronic states, 2 runs (210 to 216 atoms): 1,683 to 2,030 s each on 16 vCPUs (Intel Xeon).", "ωB97M-V single point in our DFT code, with a search for lower electronic states (210 atoms): 3,073 s on 32 vCPUs (AMD EPYC 9755).", "ωB97M-V single point in our DFT code, with a search for lower electronic states (216 atoms): 92 s on one H100.", "search for a molecule's low forms with the learned potential OrbMol-v2, 3 runs (3 to 21 atoms): 8 to 144 s each on 8 vCPUs (AMD EPYC, Intel Xeon).", "r²SCAN+rVV10 relaxation of a molecule in our DFT code, with the learned potential OrbMol-v2 choosing the steps, 3 runs (3 to 21 atoms): 14 to 69 s each on 16 vCPUs (AMD EPYC, Intel Xeon).", "r²SCAN+rVV10 single point of a molecule in our DFT code, with a search for lower electronic states, 4 runs (3 to 6 atoms): 28 to 91 s each on 8 vCPUs (AMD EPYC, Intel Xeon).", "rev-vdW-DF2 single point of a molecule in our DFT code, with a search for lower electronic states, 2 runs (3 to 6 atoms): 18 to 20 s each on 8 vCPUs (AMD EPYC).", "RPBE single point of a molecule in our DFT code, with a search for lower electronic states, 2 runs (3 to 6 atoms): 11 to 15 s each on 8 vCPUs (AMD EPYC).", "HSE06-D3(BJ) single point of a molecule in our DFT code, with a search for lower electronic states, 2 runs (3 to 6 atoms): 20 to 24 s each on 8 vCPUs (AMD EPYC).", "ωB97M-V single point of a molecule in our DFT code, with a search for lower electronic states, 2 runs (3 to 6 atoms): 66 to 80 s each on 8 vCPUs (AMD EPYC).", "r²SCAN+rVV10 single point of a molecule in our DFT code, with a search for lower electronic states, 2 runs (21 atoms): 61 to 111 s each on 16 vCPUs (Intel Xeon).", "rev-vdW-DF2 single point of a molecule in our DFT code, with a search for lower electronic states (21 atoms): 43 s on 16 vCPUs (Intel Xeon).", "RPBE single point of a molecule in our DFT code, with a search for lower electronic states (21 atoms): 16 s on 16 vCPUs (AMD EPYC).", "HSE06-D3(BJ) single point of a molecule in our DFT code, with a search for lower electronic states (21 atoms): 60 s on 16 vCPUs (Intel Xeon).", "ωB97M-V single point of a molecule in our DFT code, with a search for lower electronic states (21 atoms): 196 s on 16 vCPUs (Intel Xeon).", "r²SCAN+rVV10 single point of the bulk crystal in our DFT code, with a search for lower electronic states (6 atoms): 10 s on 16 vCPUs (AMD EPYC).", "rev-vdW-DF2 single point of the bulk crystal in our DFT code, with a search for lower electronic states (6 atoms): 6 s on 16 vCPUs (AMD EPYC).", "RPBE single point of the bulk crystal in our DFT code, with a search for lower electronic states (6 atoms): 8 s on 16 vCPUs (AMD EPYC).", "HSE06-D3(BJ) single point of the bulk crystal in our DFT code, with a search for lower electronic states (6 atoms): 13 s on one H200.", "ωB97M-V single point of the bulk crystal in our DFT code, with a search for lower electronic states (6 atoms): 15 s on one H200."]}